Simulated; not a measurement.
{"formula": "LaAg2SnGe", "space_group": "I4mm", "property": "plasma frequency and Fermi velocity", "method": {"name": "r²SCAN", "program": "The DFT code and BoltzTraP2 26.3.1", "known_error": "In our tests on 28 metals, its plasma frequencies missed the measured ones by 13% in the median and were mostly too high, most of all in the magnets Fe and FeSn, at 1.7 and 2.6 times the measured."}, "notes": ["BoltzTraP2 interpolated the bands from 180 irreducible k-points. The sums over the Fermi surface are at 300 K, without spin–orbit coupling. The plasma frequency is Drude's, unscreened. All electrons are taken to have one mean free path λ, which isn't calculated. Correlations that make electrons heavier are left out."], "values": {"plasma_frequency_eV": 4.05, "rms_fermi_velocity_1e5_m_per_s": 7.68, "resistivity_times_mean_free_path_1e-16_ohm_m2": 23.9, "lowest_plasma_frequency_eV": 3.66, "highest_plasma_frequency_eV": 4.22, "resistivity_times_mean_free_path_along_best_axis_1e-16_ohm_m2": 23.6, "resistivity_times_mean_free_path_along_worst_axis_1e-16_ohm_m2": 24.5}, "structure": {"cell": {"a": 4.464, "c": 11.438}, "sites": [["La", "2a", 0, 0, 0], ["Ag", "4b", 0, 0.5, 0.2339], ["Sn", "2a", 0, 0, 0.3779], ["Ge", "2a", 0, 0, 0.608]], "relaxed_in": "r²SCAN", "starting_structure": "a calculated one from the Open Quantum Materials Database"}, "ground_state": {"method": "r²SCAN", "program": "dft", "energy_above_hull_meV_per_atom": 11, "magnetic_order": "none"}, "notes_on_the_results": {"notes": ["The plasma frequency is 4.22 eV in the ab plane and 3.66 along c, with a root mean square of 4.05. On their own k-mesh, these sums have 0.24 states per eV and atom at the Fermi level.", "The resistivity times λ is 23.6 × 10⁻¹⁶ Ω m² in the ab plane and 24.5 along c, with a harmonic mean of 23.9."]}, "run_times": {"this_property": ["r²SCAN single point with band energies, 3 runs (5 atoms, 400 k-points): from 16 s (bands at 87 k-points) to 35 s (bands at 320 k-points) on 4 vCPUs (AMD EPYC), summing to 72 s.", "BoltzTraP2, band interpolation and Boltzmann transport, 2 runs (5 atoms, 3 bands): 6 s (87 irreducible k-points) and 6 s (180 irreducible k-points) on 4 vCPUs (AMD EPYC).", "Together these used 5.6 vCPU-minutes."]}}